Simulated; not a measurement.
{"formula": "MgB", "space_group": "R-3m", "property": "phonon spectrum", "method": {"name": "harmonic phonons by finite displacements in r²SCAN+rVV10", "program": "The DFT code for the forces and phonopy 4.13 for the interpolation, with our own scripts for the force constants and sums", "known_error": "In our tests on crystals that r²SCAN makes metals without moments, the entropy at 298 K was typically 2% from the measured one and at worst 13% too low (13 crystals), the highest optical frequency at Γ, without any longitudinal shift, typically 4% and at worst 14% (14), and the zone's boundary wasn't tested."}, "notes": ["The force constants are from frozen waves at 8 distinct wavevectors, on a superlattice that is at least 12 Å across.", "The electrons are smeared by 0.15 eV, which weakens any anomaly that comes from the Fermi surface.", "The sums over the modes are given whether or not the crystal survives to each temperature, and leave out anharmonicity, thermal expansion and the electrons' part.", "The k-points can move a metal's low modes far: in our tests a denser mesh raised one by half in one metal, and made a large imaginary one real in another.", "An instability that the Fermi surface causes between the calculated wavevectors could be missed, as could a weak one to a uniform strain.", "The Debye temperature is that of a Debye spectrum with the same mean frequency, and can lie far from the usual one, which rests on the sound waves.", "The dispersion's lines are in the reciprocal axes of the conventional cell, and run from Γ up to the wave that doubles the primitive cell. A point with * is interpolated, which is least sure for the lowest branches, and can make a real mode imaginary.", "Wavevectors q are in the reciprocal axes of the conventional cell."], "caution": "Some of these results are doubtful; see the notes after them.", "values": {"has_imaginary_modes": false, "highest_frequency_cm-1": 860, "optical_frequencies_at_gamma_cm-1": [204, 204, 314, 341, 341, 395, 558, 558, 636], "frequencies_at_zone_boundary_cm-1": {"q = (0, 0, 3/2)": [64, 64, 178, 187, 187, 261, 343, 343, 416, 569, 569, 621], "q = (1/2, 0, 1/2)": [219, 232, 244, 258, 284, 308, 483, 499, 537, 700, 706, 809], "q = (0, 1/2, 1)": [227, 234, 236, 255, 285, 308, 483, 504, 545, 706, 708, 809]}, "dispersion_cm-1": {"(ζ, 0, 0)": {"ζ = 0": [0, 0, 0, 204, 204, 314, 341, 341, 395, 558, 558, 636], "ζ = 3/8*": [208, 211, 237, 264, 270, 294, 450, 470, 589, 647, 741, 852], "ζ = 3/4": [167, 177, 220, 231, 261, 285, 413, 424, 530, 631, 753, 832], "ζ = 9/8*": [122, 137, 163, 195, 220, 279, 367, 399, 410, 630, 655, 686], "ζ = 3/2": [227, 234, 236, 255, 285, 308, 483, 504, 545, 706, 708, 809]}, "(ζ, ζ, 0)": {"ζ = 0": [0, 0, 0, 204, 204, 314, 341, 341, 395, 558, 558, 636], "ζ = 1/6*": [158, 196, 231, 248, 263, 284, 416, 482, 552, 619, 768, 844], "ζ = 1/4": [224, 242, 248, 265, 266, 292, 450, 563, 593, 635, 736, 794], "ζ = 1/3*": [240, 242, 272, 275, 276, 277, 496, 498, 662, 662, 697, 722], "ζ = 1/2": [227, 234, 236, 255, 285, 308, 483, 504, 545, 706, 708, 809]}, "(0, 0, ζ)": {"ζ = 0": [0, 0, 0, 204, 204, 314, 341, 341, 395, 558, 558, 636], "ζ = 3/8*": [23, 23, 59, 202, 202, 308, 341, 341, 398, 560, 560, 634], "ζ = 3/4*": [44, 44, 114, 196, 196, 293, 342, 342, 406, 564, 564, 628], "ζ = 9/8*": [59, 59, 158, 189, 189, 273, 343, 343, 413, 568, 568, 623], "ζ = 3/2": [64, 64, 178, 187, 187, 261, 343, 343, 416, 569, 569, 621]}}, "density_of_states": {"bin_width_cm-1": 50, "percent_of_modes": [0, 1, 2, 5, 22, 19, 2, 2, 6, 6, 4, 5, 7, 4, 6, 4, 4, 1]}, "mean_frequency_cm-1": 422, "mean_frequency_by_element_cm-1": {"Mg": 251, "B": 594}, "debye_temperature_of_the_mean_frequency_K": 810, "widest_gap_cm-1": 27, "branch_groups": [{"branches": 6, "range_cm-1": [0, 314], "kinetic_energy_percent": {"Mg": 95}}, {"branches": 6, "range_cm-1": [341, 860], "kinetic_energy_percent": {"B": 95}}], "zero_point_energy_meV_per_atom": 78.5, "vibrational_free_energy_meV_per_atom": {"50 K": 78, "100 K": 78, "200 K": 72, "298 K": 60, "600 K": -10, "1000 K": -158}, "vibrational_entropy_J_per_K_mol_atoms": {"50 K": 0.3, "100 K": 2.3, "200 K": 8.7, "298 K": 14.9, "600 K": 29.2, "1000 K": 41.1}, "isochoric_heat_capacity_J_per_K_mol_atoms": {"50 K": 1.0, "100 K": 5.6, "200 K": 13.2, "298 K": 17.6, "600 K": 22.6, "1000 K": 24.0}, "isochoric_specific_heat_at_298_K_J_per_g_K": 1.0, "mean_on_site_force_constant_N_per_m": {"Mg": 96, "B": 241}, "rms_displacement_along_one_axis_at_298_K_Å": {"Mg": 0.082, "B": 0.07}, "rms_displacement_along_one_axis_at_0_K_Å": {"Mg": 0.055, "B": 0.055}, "rms_displacement_by_axis_at_298_K_Å": {"Mg": {"c": 0.084, "perpendicular to c": 0.081}, "B": {"c": 0.081, "perpendicular to c": 0.064}}}, "structure": {"cell": {"a": 3.12, "c": 17.9}, "sites": [["Mg", "6c", 0, 0, 0.0927], ["B", "6c", 0, 0, 0.3331]], "relaxed_in": "r²SCAN+rVV10", "starting_structure": "a calculated one from the Alexandria database"}, "ground_state": {"method": "r²SCAN+rVV10", "program": "dft", "energy_above_hull_meV_per_atom": 14, "magnetic_order": "none"}, "notes_on_the_results": {"notes": ["The zone's boundary is listed only where a wave doubles the cell. The softest mode there has 66% of its kinetic energy on Mg and 34% on B, and moves the atoms mostly perpendicular to c.", "The displacements are rough, since they rest on long waves that slide layers, chains or molecules past one another."]}, "run_times": {"this_property": ["r²SCAN+rVV10 single point (4 atoms, 3,200 k-points): 21 s on 4 vCPUs (Intel Xeon).", "r²SCAN+rVV10 single point, 28 runs: from 14 s (4 atoms, 3,200 k-points) to 1.8 min (16 atoms, 800 k-points) on 16 vCPUs (Intel Xeon), summing to 25 min.", "phonopy, phonon spectrum and thermal properties from given force constants (4 atoms): 2 s on 4 vCPUs (AMD EPYC).", "phonopy, phonon density of states from given force constants (4 atoms): 2 s on 4 vCPUs (AMD EPYC).", "phonopy, phonon dispersion from given force constants (4 atoms): 2 s on 4 vCPUs (AMD EPYC).", "Together these used 6.7 vCPU-hours."]}}